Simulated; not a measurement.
{"formula": "V3Cr2Ru", "space_group": "P4/mmm", "property": "magnetic ground state among collinear orders", "method": {"name": "r²SCAN", "program": "dft", "known_error": "On metals of V to Ni other than oxides and halides in our tests, it told rightly whether a magnet has a net moment or is an antiferromagnet in 82 of 96, made strong magnets' net moments 14% too large on average, and gave moments to 13 of 22 that have no magnetic order. Its competing phases and elements may have used any of our builds. Put on one zero, their energies agreed within 0.13 meV per atom in nine of ten, but about one magnetic run in fifty ended in another state."}, "notes": ["The moments are spins alone, and a site's is that within a sphere whose radius is about 0.4 of its atom's shortest bond.", "A label such as V1 counts that element's sites, in the structure's order.", "Moments that are too large can reverse the polarisation's sign, as they do in iron.", "r²SCAN puts the magnetic metals Cr, Fe and Co too low in energy beside many of their compounds, so one that has been made can seem unstable, most of all where that element is among its competing phases.", "In our tests r²SCAN made most magnetic metals' net moments too large, a few by over half. A weak moment can be several times too large, and even a large one may not be real."], "caution": "Some of these results are doubtful; see the notes after them.", "structure": {"cell": {"a": 2.947, "c": 8.87}, "sites": [["V", "1a", 0, 0, 0], ["V", "2g", 0, 0, 0.3269], ["Cr", "2h", 0.5, 0.5, 0.1657], ["Ru", "1d", 0.5, 0.5, 0.5]], "relaxed_in": "r²SCAN", "starting_structure": "a calculated one from the Open Quantum Materials Database"}, "values": {"magnetic_order": "ferrimagnetic", "kind_of_order_is_decided_in_this_method": true, "net_moment_μB_per_formula_unit": 0.58, "magnetisation_T": 0.088, "site_moments_μB": {"V1": -1.11, "V2": -0.71, "Cr": 1.49, "Ru": 0.3}, "spin_polarisation_at_fermi_level_percent": -52, "list_of_orders": [{"order": "the ground state's order (spins opposed in all of the Cr–V2 pairs at 2.53 Å, all of the Cr–V1 pairs at 2.55 Å and none of the V2–V2 pairs at 3.07 Å)", "energy_meV_per_magnetic_atom": 0}, {"order": "spins opposed in all of the Cr–V2 pairs at 2.53 Å, all of the Cr–V1 pairs at 2.55 Å and all of the V2–V2 pairs at 3.07 Å", "energy_meV_per_magnetic_atom": 9.2}, {"order": "spins opposed in all of the Cr–V2 pairs at 2.53 Å and all of the V2–V2 pairs at 3.07 Å (0.3 μB on only 2/3 of the V and 0.7 μB on Cr)", "energy_meV_per_magnetic_atom": 37}]}, "ground_state": {"method": "r²SCAN", "program": "dft", "energy_above_hull_meV_per_atom": 41}, "notes_on_the_results": {"notes": ["By their coarse meshes of k-points, the list's energies can be several meV off.", "The polarisation is averaged over about 0.1 eV, and is negative since it favours the minority spin.", "Spins are opposed in all of the Cr–V2 pairs at 2.53 Å and in all of the Cr–V1 pairs at 2.55 Å.", "This is the lowest state found from 37 collinear starts. The list's distances and energies, per V or Cr atom, are from rougher runs with fewer k-points, on the structure relaxed from parallel spins. Some spins of a parallel start turned over by themselves, so there is no relaxed parallel state to compare with. The list leaves out further states, from +37 up."]}}